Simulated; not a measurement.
{"formula": "NaCa2Si3O8(OH)", "space_group": "P-1", "property": "point defect", "of": {"defect": "Si vacancy", "site": ["Si", "2i", 0.1536, 0.5466, 0.784]}, "method": {"name": "r²SCAN supercell at one k-point, searched from several starting structures in PBEsol, corrected for its size, and set against HSE06's band edges", "program": "VASP 6.6.1, with our DFT code for the band edges and the permittivity, and pydefect 0.10.1 for the correction"}, "notes": ["The remaining notes are on the crystal's structure and ground state.", "The gap in r²SCAN is typically 20 to 30% too narrow, by our tests."], "caution": "Some of these results are doubtful; see the notes after them.", "values": {"host_band_gap_eV": 6.76, "stable_charges": [2, 1, 0, -1, -2, -4], "transition_levels": [{"charges": "+2/+1", "above_valence_band_eV": 1.26, "below_conduction_band_eV": 5.5}, {"charges": "+1/0", "above_valence_band_eV": 1.84, "below_conduction_band_eV": 4.92}, {"charges": "0/-1", "above_valence_band_eV": 2.49, "below_conduction_band_eV": 4.27}, {"charges": "-1/-2", "above_valence_band_eV": 3.05, "below_conduction_band_eV": 3.71}, {"charges": "-2/-4", "above_valence_band_eV": 4.13, "below_conduction_band_eV": 2.63}], "formation_energy_with_fermi_level_at_valence_band_top_eV": {"+2": 2.36, "+1": 3.62, "0": 5.46, "-1": 7.96, "-2": 11.0, "-3": 15.36, "-4": 19.27}, "formation_energy_with_fermi_level_in_mid_gap_eV": 4.24, "growth_for_these_energies": {"favours_the_defect": "most", "chemical_potentials_from_elements_at_0_K_eV": {"Si": -7.32}, "in_equilibrium_with": ["O₂ gas at 1000 K and 1 bar", "solid Ca₆Si₃O₁₁(OH)₂ from the Materials Project", "solid Na₂Ca₃Si₃O₁₀ from the Materials Project", "solid NaCaSiO₃(OH) from the Materials Project"]}, "opposite_growth": {"chemical_potentials_from_elements_at_0_K_eV": {"Si": -4.26}, "in_equilibrium_with": ["H₂ gas at 1000 K and 1 bar", "solid CaSiO₃ from the Materials Project", "solid Na₂Si₂O₅ from the Materials Project", "solid SiO₂ from the Materials Project"], "adds_to_formation_energy_eV": 3.06}, "unpaired_electrons": {"+2": 0, "+1": 1, "0": 0, "-1": 1, "-2": 0, "-4": 0}, "capture_of_a_carrier": {"charge_before": -1, "captures": "electron", "zero_phonon_line_eV": 3.71, "relaxation_energy_eV": 2.43, "mean_phonon_energy_meV": null, "huang_rhys_factor": null, "classical_barrier_to_nonradiative_capture_eV": null, "emission_peak_if_radiative_eV": 1.28, "emission_width_at_300_K_eV": 1.02}}, "structure": {"cell": {"a": 7.027, "b": 7.033, "c": 7.971, "alpha": 102.44, "beta": 95.27, "gamma": 90.71}, "sites": [["Na", "2i", 0.1579, 0.2444, 0.4459], ["Ca", "2i", 0.3572, 0.9049, 0.1441], ["Ca", "2i", 0.3588, 0.4159, 0.1528], ["H", "2i", 0.032, 0.1354, 0.1639], ["Si", "2i", 0.1536, 0.5466, 0.784], ["Si", "2i", 0.1637, 0.0989, 0.7797], ["Si", "2i", 0.3552, 0.7645, 0.5486], ["O", "2i", 0.0405, 0.9946, 0.1858], ["O", "2i", 0.0431, 0.3464, 0.1808], ["O", "2i", 0.1137, 0.3085, 0.7346], ["O", "2i", 0.2256, 0.5895, 0.6022], ["O", "2i", 0.2263, 0.9644, 0.5986], ["O", "2i", 0.3224, 0.6038, 0.9388], ["O", "2i", 0.3267, 0.1125, 0.936], ["O", "2i", 0.3746, 0.7132, 0.3458], ["O", "2i", 0.4461, 0.2028, 0.3296]], "relaxed_in": "r²SCAN", "starting_structure": "a measured one from the Crystallography Open Database"}, "ground_state": {"method": "r²SCAN", "program": "our DFT code", "energy_above_hull_meV_per_atom": 0, "magnetic_order": "none"}, "notes_on_the_results": {"notes": ["Charges from +2 to −4 were calculated, in a supercell of 96 atoms whose images lie 10.0 Å apart. There, at one mean-value k-point, away from Γ, VASP relaxed 64 defect structures with PBEsol, and then, with r²SCAN, the best at each charge that the defect held. A relaxation stops, often at its first step in the second functional, once it is predicted to gain under 4 meV more in the first or 8 meV in the second, and that gain is counted. One that runs out of steps may have up to 50 meV left. The size correction (after Kumagai and Oba) uses a static permittivity of 5.9 to 8.0 by axis. Of three sites it is on the one that is lowest at a charge of −4, by 1.08 and 2.53 eV in PBEsol. Its other charges were started only there, and on another site its levels may differ.", "Aligned by the mean electrostatic potential, HSE06's valence-band top lies 0.81 eV below r²SCAN's, and its conduction-band bottom 0.28 eV above r²SCAN's, whose gap is 5.66 eV with the supercell's settings. Unless it is said below, a deep level stays put while those edges move, so its depth changes by that edge's shift.", "The level (−2/−4) takes more than one electron at once (negative U), and there the charge −3 lies 0.22 eV higher.", "At a charge of −4, one Na atom nearby moves 2.9 Å, into the empty site, and then has 4 O at 2.14 to 2.27 Å and 1 H at 2.21 Å. At a charge of −2, one Ca atom nearby moves 1.7 Å towards the site, and then has 5 O at 2.28 to 2.38 Å, and two O have formed a bond of 1.47 Å. At a charge of −1, with one unpaired electron and 86% of the atoms' spin on two O, one Na atom nearby moves 2.0 Å towards the site, and then has 4 O at 2.20 to 2.61 Å, and two O have formed a bond of 1.36 Å. At a charge of 0, one O atom nearby moves 1.7 Å, into the empty site, and then has 2 O at 1.42 to 1.51 Å. At a charge of +1, with one unpaired electron and 92% of the atoms' spin on three O, one O atom nearby moves 1.7 Å, into the empty site, and then has 2 O at 1.35 to 1.50 Å.", "At a charge of −1 the defect can capture an electron from the conduction-band bottom, which frees 3.71 eV. The atoms then rearrange, by 15.2 amu^½ Å in mass-weighted distance, and give 2.43 eV to phonons, so the emission peaks at 1.28 eV. Of that relaxation, 0.55 eV is the correction for the cell's size, mostly for the ions' polarisation beyond it. The motion and its forces are only those within the cell. An atom moves by 1.5 Å or more, so that distance is too long if a like site lies nearer. By the forces that set off that motion, the phonons' mean energy is 67 meV, and so the Huang–Rhys factor is 36. That makes the band 0.95 eV wide at half its height in the cold, and 1.02 eV at 300 K. The two states' parabolas cross 0.17 eV up, which is the classical barrier to capture without light. Any error in HSE06's gap passes into these energies. One pair of parabolas doesn't describe so long a move, so the phonons' energy, the Huang–Rhys factor and the barrier can't be trusted. In our tests in GaN, this method's emission peaks were 0.15 to 0.9 eV too low.", "At a charge of 0 at least one starting structure didn't settle, or rearranged the whole cell, and is left out. At a charge of −2 or above, the vacancy's holes can bond the anions around it in many ways. So further starting structures brought those anions together, or moved one towards the empty site. The most promising new structures, if any, were also relaxed in r²SCAN, and count where it finds them clearly lower. A still lower one isn't ruled out.", "H₂ and O₂ are taken as no richer than at 1000 K and 1 bar, and all else is at 0 K. With the Fermi level less than 1.94 eV below the conduction-band bottom its energy is below zero, so it would form until it had pushed the Fermi level back.", "The size correction reaches 4.4 eV, so the energy at a charge of −3 and −4 is less sure. By this method, the last hole at a charge of +2 is bound hardly more deeply, if at all, than one that traps itself in the perfect crystal, which gains 1.15 eV with its self-interaction avoided. So it may belong or pass to the host, and that charge may not be stable. Its structure at a charge of +2 isn't described here, and may differ by bonds that are broken or made. At a charge of −4 it has in effect become Na on Si's site beside a vacancy of Na. No barrier to that change was calculated, so a plain vacancy may persist, with other levels. Only the nearest neighbours are listed, so longer bonds may be left out. HSE06 often makes so wide a gap too narrow, by a few tenths of an eV or, in the widest, by over 2 eV, so levels may lie further from one edge or both than is given, and one just inside the true gap may be missed. The edges' error also passes into the formation energies of charged states, and of those with a shallow or localised carrier."], "on_the_method": {"known_error": "This sort of defect wasn't checked systematically, but donors' levels deeper than 0.1 eV were 0.4 eV from measured ones on average, and anion vacancies' 0.6 eV; formation energies were 0.5 eV off for Schottky and Frenkel pairs, nearly all in halides, and a like calculation of neutral oxygen vacancies was 0.8 eV off."}}, "run_times": {"this_property": ["Our DFT code, r²SCAN single point (32 atoms, 24 k-points): 13 s on 4 vCPUs (Intel Xeon 6975P-C).", "Our DFT code, HSE06 single point with band energies (32 atoms, 18 k-points, bands at 3 k-points): 2.7 min on 16 vCPUs (AMD EPYC).", "Our DFT code, r²SCAN single point with band energies (32 atoms, 48 k-points, bands at 4 k-points): 10 s on 16 vCPUs (AMD EPYC).", "Our DFT code, r²SCAN DFPT Γ-point phonons, permittivity and Born charges with their ground state (32 atoms, 24 k-points, further k-points of its own for the field's response): 69 s on 16 vCPUs (AMD EPYC).", "pydefect, finite-size charge corrections, 59 runs: 2 to 3 s each on 4 vCPUs (AMD EPYC), summing to 2.5 min.", "Its runs, timed or not, include those on the perfect crystal, and any on an element, but not those behind its hull of competing phases."]}}